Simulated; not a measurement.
{"formula": "CoHF3", "space_group": "P2_1/c", "property": "effective masses", "method": {"name": "r²SCAN+U+rVV10 without spin–orbit coupling or phonons, as the bare bands' conductivity masses, averaged over each edge's carriers at 300 K", "program": "The DFT code and BoltzTraP2 26.3.1"}, "notes": ["The layers lie in the bc plane.", "A carrier's mass is the harmonic mean over directions.", "The distance to the next band is the least at one k-point, among the states within 0.1 eV of the edge.", "The moments are held in their order, which a real crystal may have lost at 300 K. Another order, even of nearly the same energy, can halve or double a heavy mass.", "Values are capped at 50 mₑ. A heavier mass is only rough, and the interpolation's noise can make it far too light.", "These masses can depend strongly on the U, and with the same U two codes differed by a quarter in one of our tests. Real carriers in such a crystal may hop as small polarons, which are left out.", "The remaining notes are on the crystal's structure and ground state.", "In our tests on five chlorides and bromides, the gap in r²SCAN with a U was up to 1.5 eV too narrow. We have tested no fluoride, whose gap may be several eV too narrow.", "r²SCAN+U+rVV10 can choose the wrong magnetic order, or give one to a crystal that really has none."], "caution": "Some of these results are doubtful; see the notes after them.", "values": {"electron_mass_mₑ": "over 50", "electron_masses_by_direction_mₑ": {"along b": "over 50", "normal to the ab plane": "over 50", "along a": "over 50"}, "electron_mass_within_layers_mₑ": "over 50", "electron_density_of_states_mass_mₑ": 46, "effective_density_of_conduction_states_at_300_K_per_cm3": 7.7e+21, "distance_to_the_next_conduction_band_of_its_spin_eV": 0.0, "hole_mass_mₑ": 25, "hole_masses_by_direction_mₑ": {"at 2° from c": 17, "along b": 18, "at 2° from the normal to the bc plane": "over 50"}, "hole_mass_within_layers_mₑ": 17, "hole_density_of_states_mass_mₑ": 18, "effective_density_of_valence_states_at_300_K_per_cm3": 1.9e+21, "distance_to_the_next_valence_band_of_its_spin_eV": 0.0}, "structure": {"cell": {"a": 5.465, "b": 5.2, "c": 7.283, "beta": 88.92}, "sites": [["Co", "4e", 0.1059, 0.2421, 0.4087], ["H", "4e", 0.4138, 0.7249, 0.102], ["F", "4e", 0.0671, 0.0815, 0.1595], ["F", "4e", 0.2285, 0.5828, 0.0338], ["F", "4e", 0.4573, 0.1607, 0.845]], "relaxed_in": "r²SCAN+U+rVV10 (U = 2.3 eV on Co)", "starting_structure": "a calculated one from the Alexandria database"}, "ground_state": {"method": "r²SCAN+U+rVV10", "program": "dft", "energy_above_hull_meV_per_atom": 35, "magnetic_order": "antiferromagnetic"}, "notes_on_the_results": {"notes": ["Electrons: 440 mₑ along b, 1500 normal to the ab plane and 11000 along a, with a harmonic mean of 1000. Within the layers the mass runs from 450 mₑ along b to 1500 along c, with a harmonic mean of 690. Their density-of-states mass, with all bands and valleys, is 45.6 mₑ. Two bands of one spin meet at the edge, to within 5 meV.", "Holes: 16.9 mₑ at 2° from c, 17.5 along b and 240 at 2° from the normal to the bc plane, with a harmonic mean of 24.9. Within the layers the mass runs from 16.9 mₑ along c to 17.5 along b, with a harmonic mean of 17.2. Their density-of-states mass, with all bands and valleys, is 17.9 mₑ. At the edge's own wavevector, the next band of its spin lies 0.03 eV lower. Among the states within 0.1 eV of the edge, that vertical distance falls to zero.", "The magnetic cell is twice as large as the crystal's primitive cell. That folds the bands, so the next band can be the same one, brought from another wavevector."], "on_the_method": {"known_error": "We have no test on magnets or on bands as narrow as its electrons' and holes', whose masses depend strongly on the functional and the U, and whose real carriers often hop as small polarons."}}, "run_times": {"this_property": ["r²SCAN+U+rVV10 single point with band energies, 4 runs (40 atoms, 96 k-points, spin-polarised): from 40 s (bands at 42 k-points) to 2.7 min (bands at 184 k-points) on 16 vCPUs, summing to 8.0 min.", "BoltzTraP2, band interpolation and Boltzmann transport (40 atoms, 24 bands, 190 irreducible k-points): 8 s on 4 vCPUs (AMD EPYC).", "Together these used 2.1 vCPU-hours."]}}